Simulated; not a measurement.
{"formula": "Ti4WRu5", "space_group": "P4/mmm", "property": "optical response and colour of a metal", "method": {"name": "r²SCAN", "program": "dft", "known_error": "In our tests on 21 metals, its reflectance near 633 nm missed the measured one by 4 percentage points in the median, but by 19 to 28 in copper, TiN and AuAl₂, and in an earlier test by 38 in VN."}, "notes": ["The spectrum is that of independent particles, without local fields or spin–orbit coupling. The free electrons' damping isn't calculated, but taken as 0.1 eV. The transitions between bands are smeared by 0.1 eV, and their lifetimes, which would smooth peaks and dips, are left out.", "A reflectance is a flat surface's at normal incidence, and the colour is that of its mirror reflection in daylight. They and ε are means over polarisations. The film is free-standing and has that mean ε, and the sunlight is AM1.5G. The sphere is far smaller than the wavelength, and a value for a range is a mean over photon energy.", "The lowest plasmon is taken as the first energy at which ε₁ rises through zero with an ε₂ under 2, or under 5 if that zero is sharp. The strongest peak of energy loss can lie far higher. Over 8 eV ε₁ often grazes zero, so the plasmon can be many eV wide, and another zero could have counted. Its energy hasn't been tested against measurement."], "structure": {"cell": {"a": 3.043, "c": 15.599}, "sites": [["Ti", "2g", 0, 0, 0.205], ["Ti", "2g", 0, 0, 0.4019], ["W", "1a", 0, 0, 0], ["Ru", "1d", 0.5, 0.5, 0.5], ["Ru", "2h", 0.5, 0.5, 0.1077], ["Ru", "2h", 0.5, 0.5, 0.3023]], "relaxed_in": "r²SCAN", "starting_structure": "a calculated one from the Alexandria database"}, "values": {"unscreened_plasma_energy_of_free_electrons_eV": 4.1, "least_unscreened_plasma_energy_over_polarisations_eV": 2.71, "polarisation_of_plasmon_and_onset": "across c", "lowest_plasmon_eV": 11.03, "interband_onset_eV": null, "reflectance_percent": {"450 nm": 62, "550 nm": 58, "633 nm": 57, "650 nm": 57}, "permittivity_at_633_nm": {"ε1": 19, "ε2": 33}, "interband_ε2": {"0.5 eV": 45, "0.75 eV": 35, "1 eV": 36, "1.25 eV": 26, "1.5 eV": 27, "2 eV": 33, "3 eV": 30, "5 eV": 15}, "colour_CIELAB": {"L*": 81, "a*": 0, "b*": -4, "C*": 4}, "sunlight_absorbed_by_an_opaque_piece_percent": 41, "daylight_through_a_10_nm_film_percent": 11, "width_of_hyperbolic_range_eV": 0.0, "absorption_of_a_small_sphere_in_water_um2_per_um3": {"400 to 700 nm": 6.6, "700 to 1350 nm": 3.4}, "mean_interband_ε2_from_800_to_2500_nm": 33}, "ground_state": {"method": "r²SCAN", "program": "dft", "energy_above_hull_meV_per_atom": 63, "magnetic_order": "none"}, "notes_on_the_results": {"notes": ["The free electrons' plasma energy is 4.10 eV (4.6 across c and 2.7 along c). The plasmon is given for light polarised across c, where the crystal conducts best. That polarisation's ε₁ first rises through zero at 0.72 eV, but with an ε₂ of 32 that is too damped to count as a plasmon. The lowest zero that is sharp, or has little loss, is the plasmon at 11.03 eV.", "Up to 8 eV, the mean ε₂ of the transitions between bands has a local peak of 42 at 2.5 eV. For light polarised across c, the ε₂ of the transitions between bands is already over 1 at 0.3 eV, the lowest energy that is looked at, so no onset is given. A clear window, in which it stays under 1 just above the plasmon, is looked for only where the plasmon lies under 5 eV.", "The absorption of a small sphere of it in water has no strong, clear peak between 0.5 and 5 eV, but rises to 29 μm² per μm³ by 5 eV. The sphere's plasmon needs ε₁ near −3.5 and a small ε₂.", "From 0.3 eV, the lowest energy that is looked at, to 0.71 eV, ε₁ is negative for one polarisation and positive for another, and that is the widest of several such stretches. But to count as hyperbolic it has to be larger in size than ε₂ in both, and no such range is 0.05 eV wide. Within that stretch it comes nearest at 0.37 eV, where ε is −120 + 70i across c and 41 + 79i along c."]}, "run_times": {"this_property": ["r²SCAN single point with independent-particle optics (10 atoms, 392 k-points, 168 bands, k·p interpolation between the k-points): 4.3 min on 4 vCPUs (Intel Xeon)."]}}